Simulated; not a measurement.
{"formula": "ZrMnAu4", "space_group": "P4/mmm", "property": "orbital make-up of the electronic states", "method": {"name": "r²SCAN, with Löwdin's projections of the states", "program": "our DFT code", "known_error": "In our tests on 61 crystals, our DFT code and VASP agreed within 0.05 eV on a centre and 1 point on a share nine times in ten, but another choice of orbitals often changes a share by 10 to 60% of itself, and typically moves a centre by 0.1 eV, or by 0.3 for an early metal's d and 0.7 for a metal's p."}, "notes": ["Our DFT code projects the states on free atoms' orbitals, made orthogonal by Löwdin's method, and our own script averages over energy, so counts and shares are approximate.", "A shell's centre is the mean energy of the middle 80% of its filled states, over all its element's atoms, and its marks are the means around their 10% and 90% points. Its count includes its share of the bonds, so a formally empty shell has one too.", "Energies are from the Fermi level, and states are counted down to −12 eV, or −17 for Zr 4d. A shell may have gaps between its marks, so its centre is a mean and needn't be a level. Weight in a distant band can pull a mark far out, and the centre too.", "Densities of states are of both spins, and are converged to about 5%, except beside narrow peaks and in dips. Those at the Fermi level are averaged over about 0.1 eV, so beside a steep edge they take in its tail.", "The rest of the states lies in shells that aren't named, such as most elements' outer s, or in no orbital, as between the atoms. Most metals' empty p shells aren't projected on, so their neighbours' counts and shares take in part of that weight.", "These states are calculated without spin–orbit coupling, which would split Au 5d.", "The remaining notes are on the crystal's structure and ground state.", "r²SCAN can give a metal moments that are too large, or that the real one lacks, and can choose the wrong order."], "structure": {"cell": {"a": 3.493, "c": 8.799}, "sites": [["Zr", "1a", 0, 0, 0], ["Mn", "1d", 0.5, 0.5, 0.5], ["Au", "2g", 0, 0, 0.3418], ["Au", "2h", 0.5, 0.5, 0.1734]], "relaxed_in": "r²SCAN", "starting_structure": "a calculated one from the Open Quantum Materials Database"}, "values": {"filled_shells": {"Zr 4d": {"electrons_per_atom": 3.1, "centre_eV": -2.89, "lower_mark_eV": -6.5, "upper_mark_eV": -0.3}, "Mn 3d": {"electrons_per_atom": 5.5, "centre_eV": -3.36, "lower_mark_eV": -5.4, "upper_mark_eV": -1.8}, "Au 5d": {"electrons_per_atom": 9.6, "centre_eV": -5.0, "lower_mark_eV": -6.5, "upper_mark_eV": -3.3}}, "states_at_the_fermi_level_per_eV_per_atom": 0.39, "mean_states_per_eV_per_atom_in_ranges_from_the_fermi_level": {"−1.5 to 0 eV": 0.38, "−0.3 to 0 eV": 0.46, "0 to 0.3 eV": 0.37, "0 to 1.5 eV": 0.48}, "shares_at_the_fermi_level_percent": {"Zr 4d": 46, "Au 5d": 11, "Mn 3d": 7, "the rest": 36}, "states_at_the_fermi_level_per_eV_per_atom_of_its_element": {"Zr 4d": 1.08, "Mn 3d": 0.16, "Au 5d": 0.065}}, "ground_state": {"method": "r²SCAN", "program": "our DFT code", "energy_above_hull_meV_per_atom": 31, "magnetic_order": "ferromagnetic"}, "notes_on_the_results": {"notes": ["Within 1.5 eV of the Fermi level the density of states, per eV and atom and averaged over about 0.1 eV, is highest (0.78) at the upper end of that range. Within 1.5 eV of the Fermi level it is lowest (0.28) at −1.40 eV."]}, "run_times": {"this_property": ["Our DFT code, r²SCAN single point with density of states (6 atoms, 400 k-points, 2,888-point k-mesh for the density of states, spin-polarised): 31 s on 16 vCPUs (AMD EPYC)."]}}